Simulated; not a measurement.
{"formula": "VRhPd", "space_group": "I4mm", "property": "Bader charges", "method": {"name": "r²SCAN, with Bader's analysis of the density", "program": "our DFT code", "known_error": "In our tests on over 100 crystals, our DFT code's and VASP's mean charges of an element differed by 0.01 e in the median, and by about 0.3 e at most, in perchlorates, where our DFT code's match a calculation with all the electrons."}, "notes": ["A Bader charge is not an oxidation state: in a salt it's usually smaller, and in an alloy it also counts how the atoms share the space.", "Our own script averages the atoms' charges, and gives any maximum of the density on a bond between two like atoms of a non-metal or metalloid to those atoms.", "Electrons between the atoms, as in an electride, count as an atom's unless the density has a maximum there.", "The remaining notes are on the crystal's structure and ground state.", "A non-collinear magnetic order, of which none was calculated, may be lower.", "r²SCAN can give a metal moments that are too large, or that the real one lacks, and can choose the wrong order."], "caution": "The crystal's structure or ground state is in some doubt; see the notes after the results.", "values": {"mean_charges_e": {"V": 1.14, "Rh": -0.6, "Pd": -0.54}, "mean_basin_volumes_Å3": {"V": 9.6, "Rh": 16.1, "Pd": 16.5}}, "structure": {"cell": {"a": 2.752, "c": 11.119}, "sites": [["V", "2a", 0, 0, 0], ["Rh", "2a", 0, 0, 0.3525], ["Pd", "2a", 0, 0, 0.6661]], "relaxed_in": "r²SCAN", "starting_structure": "a calculated one from the Alexandria database"}, "ground_state": {"method": "r²SCAN", "program": "our DFT code", "energy_above_hull_meV_per_atom": 67, "magnetic_order": "antiferromagnetic"}, "notes_on_the_results": {"notes": ["The remaining notes are on the crystal's structure and ground state.", "In its magnetic order, a distortion strains the crystal by up to 0.2% and shifts atoms by up to 0.02 Å, which is averaged out in the structure that is given."]}, "run_times": {"this_property": ["Our DFT code, r²SCAN single point with Bader charges (12 atoms, 1,600 k-points, spin-polarised): 3.0 min on 16 vCPUs (Intel Xeon)."]}}